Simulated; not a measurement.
{"formula": "BaB2Br8", "space_group": "C2/c", "property": "electric field gradients and quadrupole couplings", "method": {"name": "r²SCAN+rVV10", "program": "dft", "known_error": "In our tests on 74 crystals, 83 quadrupole couplings of various elements lay typically 10% from the measured ones, and within 25% four times in five, though small ones can be far off."}, "notes": ["The gradients are for atoms at rest. Vzz is the tensor's principal value of largest size. A coupling is the size of eQVzz/h, for the isotope's tabulated quadrupole moment Q (Stone, IAEA, INDC(NDS)-0833, 2021). A site's number counts its element's sites in the structure's order.", "The remaining notes are on the crystal's structure and ground state.", "The gap of a halide in r²SCAN+rVV10 is typically 25 to 35% too narrow, by our tests."], "caution": "The crystal's structure or ground state is in some doubt; see the notes after the results.", "values": {"sites": {"Ba": {"Vzz_1e21_V_per_m2": 3.86, "asymmetry": 0.19, "isotope": "137Ba", "quadrupole_coupling_size_MHz": 22.0, "highest_NQR_line_MHz": 11.1}, "B": {"Vzz_1e21_V_per_m2": -0.61, "asymmetry": 0.66, "isotope": "11B", "quadrupole_coupling_size_MHz": 0.599, "highest_NQR_line_MHz": 0.321}, "Br1": {"Vzz_1e21_V_per_m2": 39.5, "asymmetry": 0.19, "Vzz_axis": "towards a neighbouring B", "isotope": "79Br", "quadrupole_coupling_size_MHz": 295, "highest_NQR_line_MHz": 148}, "Br2": {"Vzz_1e21_V_per_m2": 52.5, "asymmetry": 0.06, "Vzz_axis": "towards a neighbouring B", "isotope": "79Br", "quadrupole_coupling_size_MHz": 392, "highest_NQR_line_MHz": 196}, "Br3": {"Vzz_1e21_V_per_m2": 44.0, "asymmetry": 0.23, "Vzz_axis": "towards a neighbouring B", "isotope": "79Br", "quadrupole_coupling_size_MHz": 329, "highest_NQR_line_MHz": 166}, "Br4": {"Vzz_1e21_V_per_m2": 45.6, "asymmetry": 0.24, "Vzz_axis": "towards a neighbouring B", "isotope": "79Br", "quadrupole_coupling_size_MHz": 340, "highest_NQR_line_MHz": 172}}}, "structure": {"cell": {"a": 16.367, "b": 9.764, "c": 10.709, "beta": 128.89}, "sites": [["Ba", "4e", 0, 0.0357, 0.25], ["B", "8f", 0.1029, 0.2671, 0.0678], ["Br", "8f", 0.0517, 0.1956, 0.5765], ["Br", "8f", 0.1099, 0.4435, -0.0119], ["Br", "8f", 0.1512, 0.2836, 0.2953], ["Br", "8f", 0.1939, 0.1232, 0.0707]], "relaxed_in": "r²SCAN+rVV10", "starting_structure": "a calculated one from the Alexandria database"}, "ground_state": {"method": "r²SCAN+rVV10", "program": "dft", "energy_above_hull_meV_per_atom": 36, "magnetic_order": "none"}, "notes_on_the_results": {"notes": ["By Löwdin's projections, Br2's p orbital along the axis of Vzz holds 1.38 electrons, and the two across it 1.90 each on average; Br3's p orbital along the axis of Vzz holds 1.42 electrons, and the two across it 1.88 each on average; Br4's p orbital along the axis of Vzz holds 1.41 electrons, and the two across it 1.88 each on average. These counts move charge from anions to cations, so they compare only between sites with like neighbours, and to about 0.03 electron. In our tests such counts followed large changes of a gradient, but not always those of about 10%.", "The remaining notes are on the crystal's structure and ground state.", "The crystal's relaxation moved far from the starting structure."]}, "run_times": {"this_property": ["r²SCAN+rVV10 single point with electric field gradients (22 atoms, 4×4×4 k-mesh): 16 s on 16 vCPUs (Intel Xeon).", "r²SCAN+rVV10 single point (22 atoms, 4×4×4 k-mesh): 21 s on 16 vCPUs (Intel Xeon).", "Together these used 9.9 vCPU-minutes."]}}